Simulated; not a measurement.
{"series": "The ions of AgClL (L neutral), in the gas", "what_changes": "the ligand L", "about": "These values are gathered from the members' own records, and the series may have further members that aren't given here. A pair of members is compared in the methods that have both. The methods disagree on it if two put it in opposite orders, each by more than any stated margin, and it's otherwise too close to tell if one is within that margin. Signs are counted likewise. A percentage is null where the mean size is within the margin. Agreement between methods doesn't show that they're right.", "quantities": [{"quantity": "the vertical ionisation energy, in eV", "methods_and_checks": ["Single points in PySCF, in a triple-zeta basis with diffuse functions (quadruple zeta for CCSD(T)), on ωB97X-D3(BJ) structures, with a shared spin–orbit shift and, unless the value is vertical, zero-point energy. A member may never have been made. The check that follows covers only the members that are marked as within it. On 24 measured vertical ionisation energies of transition metals' compounds (d⁰ and d¹⁰ halides and oxides, metallocenes and two carbonyls), ωB97M-V is off by a mean of 0.22 eV (2.3%), which passes the limit of 5% that was set beforehand, as do its trends."], "members": [{"member": "AgCl(C2H4) (L = C2H4, ethylene)", "ωB97M-V": 9.5, "PBE0-D3(BJ)": 9.44, "r²SCAN-D4": 9.45, "B2GP-PLYP-D3(BJ)": 9.48, "CCSD(T)": 9.54}, {"member": "AgCl(CO) (L = CO, carbonyl)", "ωB97M-V": 9.93, "PBE0-D3(BJ)": 9.92, "r²SCAN-D4": 9.99, "B2GP-PLYP-D3(BJ)": 9.92, "CCSD(T)": 9.94}, {"member": "AgCl(N2) (L = N2, dinitrogen)", "ωB97M-V": 9.77, "PBE0-D3(BJ)": 9.76, "r²SCAN-D4": 9.8, "B2GP-PLYP-D3(BJ)": 9.78, "CCSD(T)": 9.82}, {"member": "AgCl(CNMe) (L = CNMe, methyl isocyanide)", "ωB97M-V": 9.15, "PBE0-D3(BJ)": 9.08, "r²SCAN-D4": 9.07, "B2GP-PLYP-D3(BJ)": 9.12, "CCSD(T)": 9.17}, {"member": "AgCl(PH3) (L = PH3, phosphine)", "ωB97M-V": 9.42, "PBE0-D3(BJ)": 9.34, "r²SCAN-D4": 9.36, "B2GP-PLYP-D3(BJ)": 9.39, "CCSD(T)": 9.45}, {"member": "AgCl(PMe3) (L = PMe3, trimethylphosphine)", "ωB97M-V": 9.02, "PBE0-D3(BJ)": 8.86, "r²SCAN-D4": 8.72, "B2GP-PLYP-D3(BJ)": 8.98, "CCSD(T)": 9.05}, {"member": "AgCl(NH3) (L = NH3, ammine)", "ωB97M-V": 9.17, "PBE0-D3(BJ)": 9.09, "r²SCAN-D4": 9.06, "B2GP-PLYP-D3(BJ)": 9.17, "CCSD(T)": 9.23}], "agreement": {"margin": 0.05, "all methods": {"on_each_member's_sign": {"agree": 7, "disagree": 0}, "on_each_pair's_order": {"agree": 20, "disagree": 0, "too_close_to_tell": 1}}, "PBE0-D3(BJ) against ωB97M-V": {"on_each_member's_sign": {"agree": 7, "disagree": 0}, "on_each_pair's_order": {"agree": 20, "disagree": 0, "too_close_to_tell": 1}, "mean_difference": -0.0671, "mean_absolute_difference_as_percent_of_the_mean_size": 0.7, "mean_absolute_difference_in_changes_between_members_as_percent_of_their_mean_size": 14.2}, "r²SCAN-D4 against ωB97M-V": {"on_each_member's_sign": {"agree": 7, "disagree": 0}, "on_each_pair's_order": {"agree": 20, "disagree": 0, "too_close_to_tell": 1}, "mean_difference": -0.0729, "mean_absolute_difference_as_percent_of_the_mean_size": 1.0, "mean_absolute_difference_in_changes_between_members_as_percent_of_their_mean_size": 32.3}, "B2GP-PLYP-D3(BJ) against ωB97M-V": {"on_each_member's_sign": {"agree": 7, "disagree": 0}, "on_each_pair's_order": {"agree": 20, "disagree": 0, "too_close_to_tell": 1}, "mean_difference": -0.0171, "mean_absolute_difference_as_percent_of_the_mean_size": 0.2, "mean_absolute_difference_in_changes_between_members_as_percent_of_their_mean_size": 5.3}, "CCSD(T) against ωB97M-V": {"on_each_member's_sign": {"agree": 7, "disagree": 0}, "on_each_pair's_order": {"agree": 20, "disagree": 0, "too_close_to_tell": 1}, "mean_difference": 0.0343, "mean_absolute_difference_as_percent_of_the_mean_size": 0.4, "mean_absolute_difference_in_changes_between_members_as_percent_of_their_mean_size": 5.1}}}, {"quantity": "the adiabatic ionisation energy, in eV", "methods_and_checks": ["Single points in PySCF, in a triple-zeta basis with diffuse functions (quadruple zeta for CCSD(T)), on ωB97X-D3(BJ) structures, with a shared spin–orbit shift and, unless the value is vertical, zero-point energy. A member may never have been made. Each ion has the lowest form that any start reached. Other isomers weren't searched for, and may lie lower. The check that follows covers only the members that are marked as within it. On 23 measured adiabatic ionisation energies of transition metals' compounds (small oxides, carbonyls, Cp compounds and three monofluorides), ωB97M-V is off by a mean of 0.22 eV (2.9%), which passes the limit of 5% that was set beforehand, as do its trends."], "members": [{"member": "AgCl(C2H4) (L = C2H4, ethylene)", "ωB97M-V": 9.41, "PBE0-D3(BJ)": 9.4, "r²SCAN-D4": 9.45, "B2GP-PLYP-D3(BJ)": 9.41, "CCSD(T)": 9.48}, {"member": "AgCl(CO) (L = CO, carbonyl)", "ωB97M-V": 9.77, "PBE0-D3(BJ)": 9.84, "r²SCAN-D4": 9.97, "B2GP-PLYP-D3(BJ)": 9.81, "CCSD(T)": 9.85}, {"member": "AgCl(N2) (L = N2, dinitrogen)", "ωB97M-V": 9.68, "PBE0-D3(BJ)": 9.72, "r²SCAN-D4": 9.81, "B2GP-PLYP-D3(BJ)": 9.72, "CCSD(T)": 9.76}, {"member": "AgCl(CNMe) (L = CNMe, methyl isocyanide)", "ωB97M-V": 9.08, "PBE0-D3(BJ)": 9.06, "r²SCAN-D4": 9.09, "B2GP-PLYP-D3(BJ)": 9.09, "CCSD(T)": 9.14}, {"member": "AgCl(PH3) (L = PH3, phosphine)", "ωB97M-V": 9.31, "PBE0-D3(BJ)": 9.28, "r²SCAN-D4": 9.32, "B2GP-PLYP-D3(BJ)": 9.3, "CCSD(T)": 9.37}, {"member": "AgCl(PMe3) (L = PMe3, trimethylphosphine)", "ωB97M-V": 8.66, "PBE0-D3(BJ)": 8.49, "r²SCAN-D4": 8.45, "B2GP-PLYP-D3(BJ)": 8.67, "CCSD(T)": 8.84}, {"member": "AgCl(NH3) (L = NH3, ammine)", "ωB97M-V": 9.14, "PBE0-D3(BJ)": 9.08, "r²SCAN-D4": 9.06, "B2GP-PLYP-D3(BJ)": 9.14, "CCSD(T)": 9.2}], "agreement": {"margin": 0.05, "all methods": {"on_each_member's_sign": {"agree": 7, "disagree": 0}, "on_each_pair's_order": {"agree": 20, "disagree": 0, "too_close_to_tell": 1}}, "PBE0-D3(BJ) against ωB97M-V": {"on_each_member's_sign": {"agree": 7, "disagree": 0}, "on_each_pair's_order": {"agree": 20, "disagree": 0, "too_close_to_tell": 1}, "mean_difference": -0.0257, "mean_absolute_difference_as_percent_of_the_mean_size": 0.6, "mean_absolute_difference_in_changes_between_members_as_percent_of_their_mean_size": 19.6}, "r²SCAN-D4 against ωB97M-V": {"on_each_member's_sign": {"agree": 7, "disagree": 0}, "on_each_pair's_order": {"agree": 20, "disagree": 0, "too_close_to_tell": 1}, "mean_difference": 0.0143, "mean_absolute_difference_as_percent_of_the_mean_size": 1.0, "mean_absolute_difference_in_changes_between_members_as_percent_of_their_mean_size": 35.0}, "B2GP-PLYP-D3(BJ) against ωB97M-V": {"on_each_member's_sign": {"agree": 7, "disagree": 0}, "on_each_pair's_order": {"agree": 20, "disagree": 0, "too_close_to_tell": 1}, "mean_difference": 0.0129, "mean_absolute_difference_as_percent_of_the_mean_size": 0.2, "mean_absolute_difference_in_changes_between_members_as_percent_of_their_mean_size": 5.0}, "CCSD(T) against ωB97M-V": {"on_each_member's_sign": {"agree": 7, "disagree": 0}, "on_each_pair's_order": {"agree": 21, "disagree": 0}, "mean_difference": 0.0843, "mean_absolute_difference_as_percent_of_the_mean_size": 0.9, "mean_absolute_difference_in_changes_between_members_as_percent_of_their_mean_size": 8.8}}}, {"quantity": "the adiabatic electron affinity, in eV"}, {"quantity": "the peak of the total cross section for ionisation by electrons, in Å²", "methods_and_checks": ["The binary-encounter-Bethe (BEB) model, on PySCF's Hartree–Fock orbitals with its threshold moved to DFT's ionisation energy, or on G₀W₀'s levels from ωB97X-D3(BJ). Both have core potentials beyond Ne. On 1 measured peak cross section of a transition metal's compound, BEB on Hartree–Fock's levels is off by 0.30 Å² (2.0%), but that is too few to judge."], "members": [{"member": "AgCl(C2H4) (L = C2H4, ethylene)", "BEB on Hartree–Fock's levels": 13.4, "BEB on G₀W₀'s levels": 14.8}, {"member": "AgCl(CO) (L = CO, carbonyl)", "BEB on Hartree–Fock's levels": 10.7, "BEB on G₀W₀'s levels": 12.0}, {"member": "AgCl(N2) (L = N2, dinitrogen)", "BEB on Hartree–Fock's levels": 11.0, "BEB on G₀W₀'s levels": 12.2}, {"member": "AgCl(CNMe) (L = CNMe, methyl isocyanide)", "BEB on Hartree–Fock's levels": 14.4, "BEB on G₀W₀'s levels": 16.2}, {"member": "AgCl(PH3) (L = PH3, phosphine)", "BEB on Hartree–Fock's levels": 12.9, "BEB on G₀W₀'s levels": 14.4}, {"member": "AgCl(PMe3) (L = PMe3, trimethylphosphine)", "BEB on Hartree–Fock's levels": 20.1, "BEB on G₀W₀'s levels": 22.7}, {"member": "AgCl(NH3) (L = NH3, ammine)", "BEB on Hartree–Fock's levels": 12.1, "BEB on G₀W₀'s levels": 13.4}], "agreement": {"BEB on G₀W₀'s levels against BEB on Hartree–Fock's levels": {"on_each_member's_sign": {"agree": 7, "disagree": 0}, "on_each_pair's_order": {"agree": 21, "disagree": 0}, "mean_difference": 1.59, "mean_absolute_difference_as_percent_of_the_mean_size": 11.7, "mean_absolute_difference_in_changes_between_members_as_percent_of_their_mean_size": 14.9}}}, {"quantity": "the mean static electronic polarisability, in Å³", "methods_and_checks": ["ωB97M-V without its VV10 term, in PySCF, with all electrons in x2c-TZVPPall and diffuse functions. The polarisability is the electronic part alone, from the dipole in small static fields. The check that follows covers only the members that are marked as within it. On 16 measured polarisabilities (of hydrides, halides, three metallocenes and OsO4), ωB97M-V is off by a mean of 0.31 Å³ (3.6%), which passes the limit of 6% that was set beforehand, as do its trends."], "members": [{"member": "AgCl(C2H4) (L = C2H4, ethylene)", "ωB97M-V": 10.2}, {"member": "AgCl(CO) (L = CO, carbonyl)", "ωB97M-V": 8.47}, {"member": "AgCl(N2) (L = N2, dinitrogen)", "ωB97M-V": 8.26}, {"member": "AgCl(CNMe) (L = CNMe, methyl isocyanide)", "ωB97M-V": 11.4}, {"member": "AgCl(PH3) (L = PH3, phosphine)", "ωB97M-V": 10.6}, {"member": "AgCl(PMe3) (L = PMe3, trimethylphosphine)", "ωB97M-V": 16.2}, {"member": "AgCl(NH3) (L = NH3, ammine)", "ωB97M-V": 8.18}]}]}